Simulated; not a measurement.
{"formula": "Cu3CrO6", "space_group": "R-3", "property": "band gap", "method": {"name": "HSE06, without phonons or spin–orbit coupling", "program": "dft", "known_error": "In our tests on 44 magnetic insulators of 3d metals, HSE06 missed the measured gap, mostly an edge of absorption, by 0.7 eV on average, and was usually too wide."}, "notes": ["Whether the gap is direct is judged in the zone of the magnetic cell, which is twice as large as the crystal's primitive cell and folds its bands.", "HSE06 can hold up moments and open a false gap in a compound that is really a metal, as many with one d electron or a mixed valence are.", "The remaining notes are on the crystal's structure and ground state.", "Without a U, r²SCAN can turn an insulating oxide or halide with moments into a metal.", "r²SCAN can give a metal moments that are too large, or that the real one lacks, and can choose the wrong order."], "caution": "The crystal's structure or ground state is in some doubt; see the notes after the results.", "structure": {"cell": {"a": 8.571, "c": 9.042}, "sites": [["Cu", "18f", 0.0319, 0.2865, 0.1981], ["Cr", "3a", 0, 0, 0], ["Cr", "3b", 0, 0, 0.5], ["O", "18f", 0.0126, 0.8211, 0.6115], ["O", "18f", 0.0187, 0.8331, 0.125]], "relaxed_in": "r²SCAN", "starting_structure": "a calculated one from the Alexandria database"}, "values": {"band_gap_eV": 0.79, "gap_type": "direct", "least_direct_gap_eV": 0.79}, "ground_state": {"method": "r²SCAN", "program": "dft", "energy_above_hull_meV_per_atom": 191, "band_gap_eV": 0.0, "magnetic_order": "antiferromagnetic", "kind_of_order_is_decided_in_this_method": false}, "notes_on_the_results": {"notes": ["The structure was relaxed as a metal's, since r²SCAN leaves it no gap.", "The remaining notes are on the crystal's structure and ground state.", "The magnetic order is undecided, since the lowest states are too close to rank with confidence.", "In its magnetic order, a distortion shifts atoms by up to 0.04 Å, which is averaged out in the structure that is given."]}, "run_times": {"this_property": ["HSE06 single point with band energies, 4 runs (40 atoms, 50 k-points, spin-polarised): from 4.7 min (bands at 9 k-points) to 10 min (bands at 7 k-points) on 32 vCPUs (AMD EPYC), summing to 27 min.", "PBEsol+U single point, 3 runs (40 atoms, 9 k-points, spin-polarised): 55 s to 9.2 min each on 4 vCPUs (AMD EPYC), summing to 12 min.", "PBEsol+U single point (40 atoms, 9 k-points, spin-polarised): 3.2 min on 16 vCPUs (AMD EPYC).", "PBEsol+U search for the lowest filling of the orbitals (40 atoms, 9 k-points, spin-polarised, light settings): 6.5 min on 16 vCPUs (AMD EPYC).", "PBEsol+U single point, 3 runs (40 atoms, 9 k-points, spin-polarised): 28 to 34 s each on 4 vCPUs (AMD EPYC), summing to 95 s.", "Together these used 18 vCPU-hours."]}}